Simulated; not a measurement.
{"formula": "CsLiUI6", "space_group": "P-31c", "property": "electric field gradients and quadrupole couplings", "method": {"name": "r²SCAN+U (U = 1 eV on uranium)", "program": "dft", "known_error": "In our tests on 74 crystals, none a known magnet or with a U, 83 quadrupole couplings lay typically 10% from the measured ones, but small ones can be far off, and in four salts with nearly degenerate d orbitals Fe's Mössbauer splittings were mostly 1.6 to 3 times too large."}, "notes": ["The gradients are for atoms at rest. Vzz is the tensor's principal value of largest size. A coupling is the size of eQVzz/h, for the isotope's tabulated quadrupole moment Q (Stone, IAEA, INDC(NDS)-0833, 2021).", "Spin–orbit coupling is left out, which can move the gradients at and beside U and I. In our tests it moved some heavy elements' by next to nothing, and Bi's in Bi₂Se₃ by over half.", "The gradients are those of the magnetic state, whose order, uneven filling of the orbitals or slight distortion can give a site a gradient or an asymmetry that the structure's symmetry forbids. Where it makes a site's atoms differ, the largest is given. An NQR line leaves out the hyperfine field of that order, which would split it.", "The remaining notes are on the crystal's structure and ground state.", "The ground state's moments on uranium are the spins alone, without the orbital moments that spin–orbit coupling brings. The real moments on uranium, and their order, may be quite different, or they may vanish.", "In our tests on UO₂, CeO₂ and CeF₃, the gap in r²SCAN+U was about 1 to 3 eV too narrow (against the measured gaps in Chen and Kaltsoyannis, J. Phys. Chem. C 126, 11426, 2022; Lukens et al., Chemical Science, 2023; and Itoh et al., Journal of Luminescence, 2009).", "With spin–orbit coupling a gap in r²SCAN+U is usually too narrow, so it needn't be nearer the real one than the gap without.", "r²SCAN+U can choose the wrong magnetic order, or give one to a crystal that really has none."], "caution": "The crystal's structure or ground state is in some doubt; see the notes after the results.", "values": {"sites": {"Cs": {"Vzz_1e21_V_per_m2": -4.05, "asymmetry": 0.0, "isotope": "133Cs", "quadrupole_coupling_size_MHz": 0.336, "highest_NQR_line_MHz": 0.072}, "Li": {"Vzz_1e21_V_per_m2": 0.0}, "U": {"Vzz_1e21_V_per_m2": null}, "I": {"Vzz_1e21_V_per_m2": 14.2, "asymmetry": 0.66, "Vzz_axis": "towards a neighbouring U", "isotope": "127I", "quadrupole_coupling_size_MHz": 236, "highest_NQR_line_MHz": 66.0}}}, "structure": {"cell": {"a": 7.712, "c": 17.81}, "sites": [["Cs", "2b", 0, 0, 0], ["Li", "2c", "1/3", "2/3", 0.25], ["U", "2d", "2/3", "1/3", 0.25], ["I", "12i", 0.0007, 0.3606, 0.6516]], "relaxed_in": "r²SCAN+U (U = 1 eV on uranium)", "starting_structure": "a calculated one from the Alexandria database"}, "ground_state": {"method": "r²SCAN+U", "program": "dft", "energy_above_hull_meV_per_atom": 37, "magnetic_order": "antiferromagnetic", "kind_of_order_is_decided_in_this_method": false}, "notes_on_the_results": {"notes": ["In 10²¹ V/m², Vzz comes out as +5.4 (asymmetry 0.00) at U. That isn't given as a value, since the f shell may be partly filled, and this calculation can't be relied on for which of its orbitals are filled.", "By Löwdin's projections, I's p orbital along the axis of Vzz holds 1.67 electrons, and the two across it 1.83 each on average. These counts move charge from anions to cations, so they compare only between sites with like neighbours, and to about 0.03 electron. In our tests an imbalance of under 0.2 electron followed the gradient poorly.", "At Li, Vzz is under 0.005 in size, and is counted as zero.", "The remaining notes are on the crystal's structure and ground state.", "The magnetic order is undecided, since the lowest states are too close to rank with confidence. The spins lie 7.7 Å or more apart and hardly couple, so they would be paramagnetic at all but the lowest temperatures.", "The electrons with a U may settle in several states, and this is the lowest that a search found in this cell.", "The ground state's band edges weren't searched for again with spin–orbit coupling, so its gap with that may be too wide."]}, "run_times": {"this_property": ["r²SCAN+U single point with electric field gradients (36 atoms, 54 k-points, spin-polarised): 3.9 min on 16 vCPUs (Intel Xeon).", "r²SCAN+U single point (36 atoms, 54 k-points, spin-polarised): 3.1 min on 32 vCPUs (Intel Xeon).", "Together these used 2.7 vCPU-hours."]}}